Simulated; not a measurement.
{"formula": "C16H18OS", "space_group": "P-1", "property": "electric field gradients and quadrupole couplings", "method": {"name": "r²SCAN+rVV10", "program": "dft", "known_error": "In our tests on 74 crystals, 83 quadrupole couplings of various elements lay typically 10% from the measured ones, and within 25% four times in five, though small ones can be far off."}, "notes": ["The gradients are for atoms at rest. Vzz is the tensor's principal value of largest size. A coupling is the size of eQVzz/h, for the isotope's tabulated quadrupole moment Q (Stone, IAEA, INDC(NDS)-0833, 2021). A site's number counts its element's sites in the structure's order.", "Our tests had no ²H. Where water or a CH₃, NH₃ or NH₄ group turns, a measured coupling is an average, and can be far smaller.", "The remaining notes are on the crystal's structure and ground state.", "In a crystal of molecules, the gap in r²SCAN+rVV10 was typically 35 to 45% narrower than by G₀W₀ in our tests."], "caution": "Some of these results are doubtful; see the notes after them.", "values": {"sites": {"C1": {"Vzz_1e21_V_per_m2": 1.1, "asymmetry": 0.82}, "C2": {"Vzz_1e21_V_per_m2": 2.71, "asymmetry": 0.22}, "C3": {"Vzz_1e21_V_per_m2": 0.57, "asymmetry": 0.54}, "C4": {"Vzz_1e21_V_per_m2": 2.65, "asymmetry": 0.19}, "C5": {"Vzz_1e21_V_per_m2": 2.82, "asymmetry": 0.35}, "C6": {"Vzz_1e21_V_per_m2": 0.93, "asymmetry": 0.93}, "C7": {"Vzz_1e21_V_per_m2": -0.84, "asymmetry": 0.66}, "C8": {"Vzz_1e21_V_per_m2": 2.63, "asymmetry": 0.42}, "C9": {"Vzz_1e21_V_per_m2": 2.84, "asymmetry": 0.13}, "C10": {"Vzz_1e21_V_per_m2": -0.61, "asymmetry": 0.66}, "C11": {"Vzz_1e21_V_per_m2": -1.02, "asymmetry": 0.57}, "C12": {"Vzz_1e21_V_per_m2": 2.44, "asymmetry": 0.69}, "C13": {"Vzz_1e21_V_per_m2": 2.69, "asymmetry": 0.19}, "C14": {"Vzz_1e21_V_per_m2": 2.66, "asymmetry": 0.62}, "C15": {"Vzz_1e21_V_per_m2": 4.05, "asymmetry": 0.58}, "C16": {"Vzz_1e21_V_per_m2": 2.76, "asymmetry": 0.05}, "H1": {"Vzz_1e21_V_per_m2": 2.81, "asymmetry": 0.02, "isotope": "2H", "quadrupole_coupling_size_MHz": 0.194, "highest_NQR_line_MHz": 0.146}, "H2": {"Vzz_1e21_V_per_m2": 2.78, "asymmetry": 0.02, "isotope": "2H", "quadrupole_coupling_size_MHz": 0.192, "highest_NQR_line_MHz": 0.145}, "H3": {"Vzz_1e21_V_per_m2": 2.94, "asymmetry": 0.07, "isotope": "2H", "quadrupole_coupling_size_MHz": 0.203, "highest_NQR_line_MHz": 0.156}, "H4": {"Vzz_1e21_V_per_m2": 2.8, "asymmetry": 0.02, "isotope": "2H", "quadrupole_coupling_size_MHz": 0.193, "highest_NQR_line_MHz": 0.146}, "H5": {"Vzz_1e21_V_per_m2": 2.76, "asymmetry": 0.01, "isotope": "2H", "quadrupole_coupling_size_MHz": 0.191, "highest_NQR_line_MHz": 0.144}, "H6": {"Vzz_1e21_V_per_m2": 2.64, "asymmetry": 0.03, "isotope": "2H", "quadrupole_coupling_size_MHz": 0.182, "highest_NQR_line_MHz": 0.138}, "H7": {"Vzz_1e21_V_per_m2": 2.74, "asymmetry": 0.01, "isotope": "2H", "quadrupole_coupling_size_MHz": 0.189, "highest_NQR_line_MHz": 0.142}, "H8": {"Vzz_1e21_V_per_m2": 2.87, "asymmetry": 0.07, "isotope": "2H", "quadrupole_coupling_size_MHz": 0.198, "highest_NQR_line_MHz": 0.152}, "H9": {"Vzz_1e21_V_per_m2": 2.77, "asymmetry": 0.03, "isotope": "2H", "quadrupole_coupling_size_MHz": 0.191, "highest_NQR_line_MHz": 0.145}, "H10": {"Vzz_1e21_V_per_m2": 2.82, "asymmetry": 0.0, "isotope": "2H", "quadrupole_coupling_size_MHz": 0.195, "highest_NQR_line_MHz": 0.146}, "H11": {"Vzz_1e21_V_per_m2": 2.8, "asymmetry": 0.07, "isotope": "2H", "quadrupole_coupling_size_MHz": 0.194, "highest_NQR_line_MHz": 0.149}, "H12": {"Vzz_1e21_V_per_m2": 2.8, "asymmetry": 0.04, "isotope": "2H", "quadrupole_coupling_size_MHz": 0.194, "highest_NQR_line_MHz": 0.147}, "H13": {"Vzz_1e21_V_per_m2": 2.95, "asymmetry": 0.03, "isotope": "2H", "quadrupole_coupling_size_MHz": 0.204, "highest_NQR_line_MHz": 0.155}, "H14": {"Vzz_1e21_V_per_m2": 2.85, "asymmetry": 0.07, "isotope": "2H", "quadrupole_coupling_size_MHz": 0.197, "highest_NQR_line_MHz": 0.151}, "H15": {"Vzz_1e21_V_per_m2": 2.83, "asymmetry": 0.04, "isotope": "2H", "quadrupole_coupling_size_MHz": 0.195, "highest_NQR_line_MHz": 0.148}, "H16": {"Vzz_1e21_V_per_m2": 2.69, "asymmetry": 0.03, "isotope": "2H", "quadrupole_coupling_size_MHz": 0.186, "highest_NQR_line_MHz": 0.14}, "H17": {"Vzz_1e21_V_per_m2": 2.9, "asymmetry": 0.05, "isotope": "2H", "quadrupole_coupling_size_MHz": 0.2, "highest_NQR_line_MHz": 0.152}, "H18": {"Vzz_1e21_V_per_m2": 2.76, "asymmetry": 0.04, "isotope": "2H", "quadrupole_coupling_size_MHz": 0.19, "highest_NQR_line_MHz": 0.145}, "O": {"Vzz_1e21_V_per_m2": -15.3, "asymmetry": 0.14, "Vzz_axis": "at 87° to its shortest bond (to C)", "isotope": "17O", "quadrupole_coupling_size_MHz": 9.46, "highest_NQR_line_MHz": 2.83}, "S": {"Vzz_1e21_V_per_m2": -18.4, "asymmetry": 0.99, "isotope": "33S", "quadrupole_coupling_size_MHz": 30.9, "highest_NQR_line_MHz": 17.8}}}, "structure": {"cell": {"a": 5.56, "b": 9.981, "c": 11.655, "alpha": 82.49, "beta": 86.16, "gamma": 77.99}, "sites": [["C", "2i", 0.0003, 0.2309, 0.042], ["C", "2i", 0.0383, 0.1564, 0.7058], ["C", "2i", 0.0604, 0.2904, 0.5085], ["C", "2i", 0.0539, 0.9397, 0.2159], ["C", "2i", 0.0414, 0.8126, 0.4072], ["C", "2i", 0.1109, 0.3443, 0.0829], ["C", "2i", 0.2268, 0.2639, 0.1971], ["C", "2i", 0.2309, 0.0074, 0.247], ["C", "2i", 0.2189, 0.8801, 0.4388], ["C", "2i", 0.2507, 0.1299, 0.0364], ["C", "2i", 0.3302, 0.1152, 0.1648], ["C", "2i", 0.3206, 0.3507, 0.9939], ["C", "2i", 0.3134, 0.9749, 0.3598], ["C", "2i", 0.403, 0.223, 0.966], ["C", "2i", 0.4094, 0.3314, 0.246], ["C", "2i", 0.4527, 0.4484, 0.6781], ["H", "2i", -0.014, 0.4411, 0.0959], ["H", "2i", 0.0598, 0.3844, 0.5473], ["H", "2i", 0.0135, 0.0388, 0.8709], ["H", "2i", 0.0468, 0.6819, 0.5691], ["H", "2i", 0.0789, 0.737, 0.0429], ["H", "2i", 0.0768, 0.261, 0.2626], ["H", "2i", 0.1341, 0.805, 0.8954], ["H", "2i", 0.1746, 0.2079, 0.7335], ["H", "2i", 0.2515, 0.2493, 0.482], ["H", "2i", 0.2565, 0.0313, 0.0047], ["H", "2i", 0.282, 0.8576, 0.5267], ["H", "2i", 0.2851, 0.4616, 0.7331], ["H", "2i", 0.3995, 0.4404, 0.9652], ["H", "2i", 0.4538, 0.0249, 0.3856], ["H", "2i", 0.4214, 0.515, 0.5965], ["H", "2i", 0.5308, 0.0926, 0.1689], ["H", "2i", 0.4389, 0.8115, 0.09], ["H", "2i", 0.51, 0.3409, 0.6623], ["O", "2i", 0.3917, 0.7278, 0.7181], ["S", "2i", 0.2987, 0.5114, 0.2506]], "relaxed_in": "r²SCAN+rVV10", "starting_structure": "a measured one from the Crystallography Open Database"}, "ground_state": {"method": "r²SCAN+rVV10", "program": "dft", "energy_above_hull_meV_per_atom": 151, "magnetic_order": "none"}, "notes_on_the_results": {"notes": ["By Löwdin's projections, O's p orbital along the axis of Vzz holds 1.80 electrons, and the two across it 1.46 each on average. These counts move charge from anions to cations, so they compare only between sites with like neighbours, and to about 0.03 electron. In our tests such counts followed large changes of a gradient, but not always those of about 10%.", "Where the asymmetry is near 1, Vzz's sign and axis say little.", "The remaining notes are on the crystal's structure and ground state.", "Its volume ends 9% smaller than in the measured structure from which it began. The calculation leaves out thermal and zero-point expansion."]}, "run_times": {"this_property": ["r²SCAN+rVV10 single point with electric field gradients (72 atoms, 72 k-points): 32 s on 16 vCPUs (Intel Xeon).", "r²SCAN+rVV10 single point (72 atoms, 72 k-points): 66 s on 16 vCPUs (Intel Xeon).", "Together these used 26 vCPU-minutes."]}}